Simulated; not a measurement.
{"formula": "ZnH2Cl2", "space_group": "P4_2/mmc", "property": "refractive index and optical absorption", "method": {"name": "r²SCAN+rVV10 by independent particles, moved to HSE06's gap, without excitons, local fields, phonons or spin–orbit coupling", "program": "dft", "known_error": "In our tests on 54 crystals with direct gaps over 1.2 eV, it missed the refractive index measured below the gap by 3% on average, while Abbe numbers were about a quarter too high, and absorption near the edge was often only half the measured."}, "notes": ["Local fields would lower the index and the absorption most for light polarised perpendicular to its layers. In our tests on four layered semiconductors, that index less the one within the layers was 0.2 to 0.6 too high, so a large birefringence may be half the real one, and a small one many times too small or of the wrong sign.", "The onsets rest on HSE06's gap, which is too narrow in such halides, and leave out excitons, which lower a real edge and so take back part of that error. In our tests on five, that gap lay from 1.5 eV under the measured edge of absorption to 0.3 above it.", "The remaining notes are on the crystal's structure and ground state.", "The gap in r²SCAN+rVV10 is typically 20 to 30% too narrow, by our tests."], "values": {"refractive_index_at_long_wavelengths": 1.66, "electronic_permittivity": 2.76, "refractive_index_at_589_nm": 1.68, "refractive_index_at_589_nm_by_polarisation": {"across c": 1.69, "along c": 1.67}, "birefringence_at_long_wavelengths": 0.017, "birefringence_at_589_nm": 0.019, "abbe_number": 46, "onset_of_direct_absorption_at_1_per_μm_eV": 6.21, "onset_above_band_gap_eV": 0.0, "onset_of_direct_absorption_at_10_per_μm_eV": 6.49, "direct_absorption_at_589_nm_per_μm": 0, "efficiency_of_an_ideal_solar_cell_0.5_μm_thick_by_direct_absorption_percent": 0.0}, "structure": {"cell": {"a": 3.668, "c": 13.462}, "sites": [["Zn", "2e", 0, 0, 0.25], ["H", "4k", 0.1015, 0.5, 0.5], ["Cl", "4i", 0, 0.5, 0.15]], "relaxed_in": "r²SCAN+rVV10", "starting_structure": "a calculated one from the Alexandria database"}, "ground_state": {"method": "r²SCAN+rVV10", "program": "dft", "energy_above_hull_meV_per_atom": 6, "magnetic_order": "none"}, "notes_on_the_results": {"notes": ["Every transition is moved up by 1.02 eV, which makes the least direct gap 6.21 eV, as in HSE06. That is also its band gap.", "The transition across r²SCAN+rVV10's least direct gap, at Γ, is allowed: its Kane energy 2|p|²/m is 3.23 eV, as a mean over polarisations (4.9 across c and 0.00 along c). That is summed over the 2 transitions within about 0.03 eV of the lowest.", "Some polarisation reaches 1 per μm at 6.21 eV, and at 6.48 eV all of them do, a spread of 0.27 eV. By axis, it is first reached at 6.21 eV across c and 6.48 eV along c.", "Up to 13 eV, the mean ε₂, smoothed by 0.1 eV, has peaks of 3.0 at 8.0 eV, 4.9 at 10.6 eV and 4.6 at 12.2 eV.", "The remaining notes are on the crystal's structure and ground state.", "The crystal's relaxation began in space group C2/c with 10 atoms in the primitive cell, and ended within 0.03 Å of the higher symmetry of space group P4_2/mmc."]}, "run_times": {"this_property": ["HSE06 single point with band energies (10 atoms, 36 k-points, bands at 3 k-points): 10 s on 16 vCPUs (AMD EPYC).", "r²SCAN+rVV10 single point with independent-particle optics (10 atoms, 128 k-points, 64-point k-mesh for the optics, 65 bands, k·p interpolation between the k-points): 30 s on 4 vCPUs (AMD EPYC).", "r²SCAN+rVV10 single point with independent-particle optics (10 atoms, 128 k-points, 1 k-point for the optics, 22 empty bands): 13 s on 4 vCPUs (AMD EPYC).", "Together these used 5.5 vCPU-minutes."]}}